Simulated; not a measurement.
{"formula": "CoPa6Br15", "space_group": "Im-3m", "property": "Bader charges", "method": {"name": "r²SCAN+U+rVV10 (U = 2.3 eV on Co), with Bader's analysis of the density", "program": "our DFT code", "known_error": "In our tests on over 100 crystals, our DFT code's and VASP's mean charges of an element differed by 0.01 e in the median, and by about 0.3 e at most, in perchlorates, where our DFT code's match a calculation with all the electrons."}, "notes": ["A Bader charge is not an oxidation state: in a salt it's usually smaller, and in an alloy it also counts how the atoms share the space.", "Our own script averages the atoms' charges, and gives any maximum of the density on a bond between two like atoms of a non-metal or metalloid to those atoms.", "The values leave out spin–orbit coupling.", "The remaining notes are on the crystal's structure and ground state.", "Few compounds of Pa have been made, so a missing competing phase is likelier than usual.", "A partly filled 5f shell has several states in r²SCAN, and a calculation can end in one that is up to 0.1 eV per atom above the lowest, with another gap and another ranking of the magnetic orders.", "r²SCAN puts the filled 5f levels of protactinium too high and the empty ones too low, so the real gap may be much wider than r²SCAN's, as it was by 1.5 to 2 eV in our tests of three dioxides.", "The ground state's two gaps alone don't show whether spin–orbit coupling has inverted the bands.", "With spin–orbit coupling a gap in r²SCAN+U+rVV10 is usually too narrow, unless the bands are inverted, so it needn't be nearer the real one than the gap without.", "r²SCAN+U+rVV10 can choose the wrong magnetic order, or give one to a crystal that really has none."], "caution": "The crystal's structure or ground state is in some doubt; see the notes after the results.", "values": {"mean_charges_e": {"Co": -2.2, "Pa": 1.94, "Br": -0.63}, "mean_basin_volumes_Å3": {"Co": 23.3, "Pa": 22.2, "Br": 37.6}}, "structure": {"cell": {"a": 11.312}, "sites": [["Co", "2a", 0, 0, 0], ["Pa", "12e", 0.2383, 0, 0], ["Br", "6b", 0, 0.5, 0.5], ["Br", "24h", 0, 0.2547, 0.2547]], "relaxed_in": "r²SCAN+U+rVV10 (U = 2.3 eV on Co)", "starting_structure": "a calculated one from the Alexandria database"}, "ground_state": {"method": "r²SCAN+U+rVV10", "program": "our DFT code", "energy_above_hull_meV_per_atom": 112, "magnetic_order": "antiferromagnetic", "kind_of_order_is_decided_in_this_method": false}, "notes_on_the_results": {"notes": ["The remaining notes are on the crystal's structure and ground state.", "The lowest calculated mixture of competing phases rests on the fitted energy of Co, with which that metal's compounds are usually off by 0.1 eV for each of its atoms, and seldom by over 0.3. Alloys and other metal-rich compounds of Co are left out in r²SCAN+U+rVV10, and one of them might lower the mixture.", "The ground state's moments on protactinium are the spins alone, without the orbital moments that spin–orbit coupling brings. The real moments on protactinium, and their order, may be quite different, or they may vanish.", "The magnetic order is undecided, since a search that included doubled cells couldn't be completed, and an order in one may lie lower. Within the cell too, the runs disagree on how the lowest states rank.", "In its magnetic order, a distortion strains the crystal by up to 0.7% and shifts atoms by up to 0.03 Å, which is averaged out in the structure that is given."]}, "run_times": {"this_property": ["Our DFT code, r²SCAN+U+rVV10 single point with Bader charges (22 atoms, 72 k-points, spin-polarised): 6.6 min on 16 vCPUs (Intel Xeon)."]}}